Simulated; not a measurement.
{"material": "amorphous Hf₅₅Al₂₃Zr₂₂ oxynitride with 10% N", "family": "amorphous high-κ oxides", "design": {"base": "Hf", "second": "Al", "second_percent": 23, "third": "Zr", "third_percent": 22, "fourth": null, "fourth_percent": 0, "nitrogen": 10}, "nominal_atomic_percent": {"Al": 8.23, "Hf": 19.68, "N": 6.42, "O": 57.8, "Zr": 7.87}, "method": "One cell of this glass, which learned potentials quenched from the melt and DFT then relaxed. One cell's values scatter about the glass's. Springs kept the hot anions from pairing. So fast a quench leaves more disorder than a real glass has, and the composition may really crystallise or unmix. VASP then calculated the cells in r²SCAN+rVV10 at one k-point, without spin. A cell counts as relaxed if no force is over 0.15 eV/Å. A learned potential proposes how the ions follow a strain or a field, and directions in which it slides are pinned. That can leave one cell's modulus a fifth too high. The moduli are Voigt's averages, an upper bound. Neighbours are counted within 1.32 times the cation's usual distance to its three nearest anions, and their means are over the cations. The mean bond length averages each kind of bond's median. The formation energy is from the elements' crystals and molecules, whose runs had their own cutoff and k-meshes, with no correction. The electrons' responses are plain r²SCAN's. The spectrum is of independent electrons on a finer mesh, with the empty bands raised by HSE06's shift. Tauc's line is fitted where α is 30,000 to 200,000 per cm, and no gap is given where it ends well below the cells' lowest transitions. The index is at 633 nm, from ε∞ in a finite field, with that spectrum's dispersion.", "check_against_measurements": {"summary": "Against measurements on dense films and bulk glasses of oxides and oxynitrides, this method's mean error, and its root-mean-square error in a change, were: density 1% low and 5% (45 cases); Young's modulus 18% low and 21% (29 cases); index 1% high and 3% (34 cases); dielectric constant κ 3% low and 37% (76 cases); Tauc gap 13% low and 23% (31 cases, and 1 with no value). Over amorphous materials of all sorts, they were 1% high and 2% for 50 bond lengths, and 1% high and 13% for 53 coordination numbers. No formation energy or thermal conductivity was compared.", "properties": {"density": {"bar": "met", "least_change_taken_as_resolved": "12%"}, "Young's modulus": {"bar": "missed, with an error in a change of 21% (23% among films), against a bar of 11% and 64% for predicting no change", "least_change_taken_as_resolved": "26%"}, "refractive index": {"bar": "missed, with an error in a change of 4.1% among films, against a bar of 3.5% and 19% for predicting no change", "least_change_taken_as_resolved": "7%"}, "dielectric constant κ": {"bar": "missed, with an error in a change of 37% (45% among films), against a bar of 15% and 90% for predicting no change", "least_change_taken_as_resolved": "57%"}, "Tauc gap": {"bar": "missed, with an error in a change of 23%, against a bar of 9% and 39% for predicting no change", "least_change_taken_as_resolved": "26%"}, "mean bond length": {"bar": "missed, with an error in a change of 2.7% among films, against a bar of 2% and 22% for predicting no change", "least_change_taken_as_resolved": "4%"}, "mean coordination number": {"bar": "missed, with an error in a change of 13% (15% among films), against a bar of 10% and 69% for predicting no change", "least_change_taken_as_resolved": "17%"}}}, "atoms_in_the_cell": {"Al": 9, "Hf": 20, "N": 7, "O": 59, "Zr": 8}, "density_g_per_cm3": 7.209, "youngs_modulus_gpa": 143.715, "mean_coordination": 5.757, "mean_bond_length_angstrom": 2.059, "formation_energy_ev_per_atom": -3.336, "static_dielectric_constant": 17.372, "refractive_index": 2.085, "tauc_gap_ev": 4.629, "bulk_modulus_gpa": 123.831, "shear_modulus_gpa": 54.997, "electronic_dielectric_constant": 4.196, "hse06_gap_between_levels_at_gamma_ev": 4.315, "failures": [], "structure_from_the_learned_potential": {"cubic_cell_side_angstrom": 10.898, "positions_angstrom": {"Al": [[5.529, 5.659, 8.668], [1.68, 1.116, 8.18], [1.861, 6.158, 5.706], [3.777, 5.953, 2.402], [0.284, 7.749, 3.639], [6.108, 3.45, 2.23], [2.349, 4.381, 8.561], [8.416, 5.876, 6.846], [5.958, 7.104, 0.07]], "Hf": [[0.967, 4.557, 3.382], [3.924, 0.342, 6.523], [10.437, 6.151, 9.804], [7.916, 4.13, 10.751], [1.304, 0.19, 1.441], [4.714, 2.247, 9.804], [6.447, 3.242, 6.934], [1.023, 9.391, 9.714], [8.845, 3.597, 4.281], [10.868, 3.287, 6.815], [2.414, 3.104, 1.033], [0.958, 9.486, 6.418], [6.389, 8.971, 6.15], [9.227, 8.502, 7.869], [1.313, 1.465, 4.566], [8.528, 6.152, 2.312], [8.708, 9.202, 3.907], [9.023, 8.909, 0.82], [2.701, 6.134, 10.661], [4.376, 10.478, 0.934]], "N": [[5.566, 0.434, 10.317], [8.633, 2.153, 0.041], [10.889, 3.074, 4.719], [2.201, 5.187, 1.696], [7.561, 9.723, 7.828], [9.675, 7.836, 2.601], [0.759, 2.111, 0.751]], "O": [[2.532, 10.019, 10.875], [7.351, 4.617, 1.716], [10.86, 9.876, 0.603], [2.249, 2.841, 3.181], [5.359, 7.271, 6.107], [10.561, 8.931, 4.824], [9.535, 6.411, 8.067], [5.897, 7.472, 9.137], [8.466, 10.316, 2.268], [2.404, 10.491, 5.24], [3.624, 5.798, 8.799], [5.035, 10.155, 4.934], [4.414, 6.462, 0.8], [9.633, 4.19, 9.478], [2.215, 7.901, 5.7], [2.182, 10.269, 7.865], [1.288, 2.879, 8.415], [6.05, 2.832, 0.515], [3.226, 3.712, 10.172], [3.519, 1.437, 8.282], [9.629, 2.08, 7.855], [6.948, 5.21, 7.51], [1.207, 5.07, 9.759], [4.351, 7.287, 3.449], [9.232, 4.455, 6.192], [5.001, 9.853, 7.512], [5.348, 1.749, 5.809], [5.914, 0.145, 2.252], [0.467, 0.49, 9.361], [7.771, 5.399, 4.183], [1.789, 8.164, 2.928], [9.974, 10.176, 7.005], [5.173, 3.727, 8.414], [1.276, 7.479, 10.497], [8.188, 7.587, 6.339], [6.929, 1.693, 8.095], [5.448, 4.446, 5.512], [0.775, 1.224, 6.528], [0.478, 0.314, 3.215], [5.019, 4.805, 2.95], [3.089, 10.463, 2.564], [1.519, 4.942, 6.976], [7.701, 10.529, 5.198], [9.691, 8.226, 9.882], [9.293, 5.714, 0.458], [7.877, 2.228, 5.593], [2.766, 5.128, 4.532], [7.438, 7.458, 1.076], [9.924, 4.655, 2.817], [5.029, 2.346, 3.223], [2.95, 2.127, 5.634], [7.526, 2.42, 3.048], [7.806, 10.044, 10.585], [3.553, 1.527, 0.684], [0.48, 6.202, 4.523], [6.417, 5.377, 10.214], [5.265, 8.826, 0.258], [0.498, 8.296, 7.964], [7.045, 8.08, 4.107]], "Zr": [[5.88, 6.301, 4.511], [6.081, 9.591, 9.3], [7.271, 0.814, 0.729], [3.226, 8.971, 3.969], [8.37, 0.679, 7.072], [4.011, 3.404, 4.563], [6.355, 0.973, 4.1], [10.365, 2.278, 9.975]]}}, "structure_relaxed_by_dft": {"cubic_cell_side_angstrom": 10.875, "positions_angstrom": {"Al": [[5.505, 5.661, 8.63], [1.673, 1.115, 8.171], [1.841, 6.156, 5.717], [3.779, 5.942, 2.373], [0.28, 7.747, 3.645], [6.097, 3.443, 2.219], [2.338, 4.361, 8.54], [8.405, 5.863, 6.789], [5.948, 7.097, 0.058]], "Hf": [[0.974, 4.555, 3.384], [3.916, 0.356, 6.53], [10.403, 6.124, 9.759], [7.896, 4.134, 10.72], [1.29, 0.136, 1.473], [4.73, 2.253, 9.779], [6.487, 3.271, 6.912], [1.06, 9.374, 9.687], [8.831, 3.564, 4.237], [10.825, 3.278, 6.817], [2.425, 3.08, 1.041], [0.938, 9.514, 6.394], [6.368, 8.953, 6.146], [9.223, 8.465, 7.829], [1.315, 1.469, 4.548], [8.519, 6.136, 2.308], [8.678, 9.173, 3.889], [9.001, 8.887, 0.795], [2.689, 6.1, 10.627], [4.384, 10.467, 0.951]], "N": [[5.58, 0.442, 10.325], [8.64, 2.173, 0.066], [10.862, 3.07, 4.712], [2.201, 5.172, 1.699], [7.56, 9.685, 7.804], [9.665, 7.829, 2.583], [0.771, 2.068, 0.784]], "O": [[2.547, 9.994, 10.866], [7.328, 4.619, 1.722], [10.843, 9.82, 0.575], [2.258, 2.822, 3.185], [5.317, 7.262, 6.085], [10.508, 8.888, 4.852], [9.575, 6.376, 7.972], [5.859, 7.472, 9.107], [8.452, 10.299, 2.254], [2.41, 10.483, 5.235], [3.601, 5.787, 8.756], [5.016, 10.145, 4.935], [4.405, 6.455, 0.78], [9.585, 4.178, 9.415], [2.193, 7.904, 5.671], [2.198, 10.258, 7.852], [1.279, 2.864, 8.416], [6.06, 2.841, 0.501], [3.233, 3.727, 10.157], [3.511, 1.448, 8.289], [9.606, 2.056, 7.857], [6.932, 5.243, 7.489], [1.19, 5.027, 9.752], [4.317, 7.264, 3.44], [9.13, 4.371, 6.185], [5.013, 9.86, 7.507], [5.325, 1.777, 5.812], [5.903, 0.13, 2.279], [0.465, 0.48, 9.35], [7.765, 5.381, 4.183], [1.761, 8.209, 2.91], [9.948, 10.181, 7.0], [5.176, 3.735, 8.373], [1.257, 7.448, 10.441], [8.15, 7.572, 6.299], [6.894, 1.705, 8.088], [5.46, 4.434, 5.494], [0.777, 1.213, 6.519], [0.444, 0.279, 3.243], [5.002, 4.79, 2.939], [3.081, 10.472, 2.583], [1.472, 4.931, 6.979], [7.672, 10.476, 5.192], [9.621, 8.156, 9.837], [9.284, 5.676, 0.456], [7.841, 2.179, 5.539], [2.747, 5.103, 4.568], [7.436, 7.435, 1.048], [9.916, 4.642, 2.806], [5.023, 2.345, 3.218], [2.925, 2.138, 5.654], [7.515, 2.386, 2.997], [7.829, 10.068, 10.553], [3.586, 1.534, 0.682], [0.472, 6.198, 4.523], [6.393, 5.382, 10.184], [5.278, 8.817, 0.279], [0.506, 8.303, 7.934], [7.011, 8.046, 4.064]], "Zr": [[5.862, 6.289, 4.493], [6.096, 9.588, 9.298], [7.289, 0.828, 0.78], [3.219, 8.952, 3.982], [8.347, 0.668, 7.065], [4.005, 3.391, 4.575], [6.328, 0.974, 4.117], [10.366, 2.276, 9.969]]}}, "run_times": ["melt and quench on the learned potential PET-MAD-S 1.6 (with VASP's single points, to correct its pressure), 6 runs (98 to 103 atoms): 5,162 to 12,408 s each on 4 vCPUs (AMD EPYC).", "r²SCAN+rVV10 relaxation in VASP, 6 runs (98 to 103 atoms): 376 to 1,146 s each on 16 vCPUs (AMD EPYC).", "r²SCAN response to a field in VASP, 4 runs (98 to 103 atoms): 857 to 1,720 s each on 16 vCPUs (AMD EPYC, Intel Xeon).", "r²SCAN+rVV10 force constants in VASP, 4 runs (98 to 103 atoms): 556 to 847 s each on 16 vCPUs (AMD EPYC, Intel Xeon).", "r²SCAN+rVV10 elastic constants in VASP, 6 runs (98 to 103 atoms): 822 to 1,437 s each on 16 vCPUs (AMD EPYC, Intel Xeon).", "HSE06 levels in VASP, 4 runs (98 to 103 atoms): 154 to 280 s each on 16 vCPUs (AMD EPYC, Intel Xeon).", "r²SCAN optical spectrum in VASP, 4 runs (98 to 103 atoms): 554 to 908 s each on 16 vCPUs (AMD EPYC, Intel Xeon)."]}